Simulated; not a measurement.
{"formula": "EuCuSeF", "space_group": "P4/nmm", "property": "lattice thermal conductivity", "of": {"temperature_K": 600}, "method": {"name": "the phonons' Boltzmann equation with three-phonon, four-phonon and isotope scattering but none by spins, and wave-like tunnelling between branches, on forces from r²SCAN", "program": "The DFT code, phono3py 4.13 and FourPhonon 1.3, with our own scripts for the force constants", "known_error": "In our tests near 300 K, some in PBEsol, crystals that were too anharmonic for this method or had imaginary modes came out at 0.3 to 4 times the measured value."}, "notes": ["The crystal is taken as perfectly ordered, and any mixing of its elements on one kind of site, as in a solid solution, would usually lower the conductivity, and greatly if their masses differ widely.", "The forces are those of the ferromagnetic state that was calculated, at 0 K. Heat that the spins carry is left out, and so is their scattering of phonons. That scattering would lower the lattice's part, above all where the spins are disordered. In our test at 300 K, MnF₂, MnO and MnTe, and NiO and Fe₂O₃ with a U, came out at 0.7 to 1.4 times their measured conductivities, but Cr₂O₃ at 3.4 times.", "Wavevectors q are in the reciprocal axes of the conventional cell.", "The remaining notes are on the crystal's structure and ground state.", "r²SCAN can make the volume of a compound of divalent Eu 5% too small.", "r²SCAN puts europium's filled 4f states too high, so the real gap may be much wider than r²SCAN's.", "r²SCAN can choose the wrong magnetic order, or give one to a crystal that really has none."], "caution": "Some of these results are doubtful; see the notes after them.", "values": {"conductivity_W_per_m_K": null}, "structure": {"origin_choice": 2, "cell": {"a": 4.016, "c": 8.786}, "sites": [["Eu", "2c", 0.25, 0.25, 0.3337], ["Cu", "2a", 0.75, 0.25, 0], ["Se", "2c", 0.25, 0.25, 0.8285], ["F", "2b", 0.75, 0.25, 0.5]], "relaxed_in": "r²SCAN", "starting_structure": "a calculated one from the Materials Project"}, "ground_state": {"method": "r²SCAN", "program": "dft", "energy_above_hull_meV_per_atom": 42, "magnetic_order": "ferromagnetic", "kind_of_order_is_decided_in_this_method": false}, "notes_on_the_results": {"notes": ["The conductivity isn't settled, since in displacements as large as thermal motion's at 600 K the cubic forces are 36.2% of the harmonic ones, and we trust force constants of the lattice at rest only up to 30%. The fitted force constants give no imaginary phonon.", "Its phonons' widths are on average 41.0% of their frequencies, counting none as over 100%, where we trust this perturbation theory only up to 8%. Without four-phonon scattering, whose calculated rates are unsure once they are so high, the mean width would be 17.9%. The solution itself came to 0.44 W/(m K), as a mean over directions. That and the figures below may be far off, and count as no values. In our tests, crystals that were too anharmonic mostly came out at 0.4 to 0.9 times their measured conductivities, but CuI at 4 times. The force constants were fitted to the forces in 90 randomly displaced supercells, with Born charges found by perturbation theory with PBEsol+U, on the crystal as relaxed in that, with a U of 8.8 eV on Eu.", "By direction, the solution came to 0.54 W/(m K) in the plane of a and b, and 0.23 along c.", "The heat capacity is 2.31 MJ/(m³ K). In displacements as large as classical thermal motion's, the cubic forces are 36% of the harmonic ones. The strongest bonds set that figure, which says little of a loosely held atom. Over all the modes, most of which carry little heat, the phonons' widths are on average 41.0% of their frequencies, and would be 17.9% without four-phonon scattering. Four-phonon collisions make 37% of the scattering of those that carry the heat.", "Half of the heat is carried by phonons below 233 cm⁻¹, and nine tenths below 293, in a spectrum that reaches 364 and whose widest gap runs from 180 to 199. Half is carried by free paths of over 0.83 nm, in modes that hold 6.0% of the heat capacity. Half is carried by phonons that are faster than 1.8 km/s, and half by those that live longer than 0.40 ps. These medians follow whichever modes still carry the heat, so more scattering can raise them. Those figures are of the mean over directions. In the worst one, half of the heat is carried by modes that hold 0.21% of the heat capacity, and the carriers' velocities have a median component that way of 1.2 km/s, and their lifetimes a median of 0.51 ps. In the best, those are 4.6%, 1.5 km/s and 0.40 ps.", "By frequency, in steps of 50 cm⁻¹ from zero, the shares of the heat are 15, 13, 9, 1, 23, 31 and 7%. By branch, counted from the lowest at each wavevector, the first 6 carry 9, 5, 2, 1, 1 and 0%, and the other 18 together 81%.", "These are the 8 modes with the largest shares of the heat on this mesh of 1,183 wavevectors, each with its number of equivalent wavevectors, its frequency, speed and lifetime, and their joint share: branch 1 at q = (1/13, 0, 0), ×4, 12 cm⁻¹, 1.8 km/s, 11 ps, 2.7%; branch 1 at q = (1/13, 0, 1/7), ×8, 16 cm⁻¹, 1.8 km/s, 6.8 ps, 2.6%; branch 24 at q = (1/13, 0, 1/7), ×8, 316 cm⁻¹, 8.0 km/s, 0.25 ps, 1.3%; branch 2 at q = (1/13, 1/13, 0), ×4, 22 cm⁻¹, 2.3 km/s, 3.1 ps, 1.1%; branch 2 at q = (1/13, 0, 0), ×4, 13 cm⁻¹, 2.1 km/s, 2.2 ps, 0.7%; branch 24 at q = (1/13, 1/13, 2/7), ×8, 321 cm⁻¹, 5.2 km/s, 0.28 ps, 0.6%; branch 1 at q = (1/13, 1/13, 1/7), ×8, 18 cm⁻¹, 1.7 km/s, 2.0 ps, 0.6%; branch 20 at q = (5/13, 3/13, 1/7), ×16, 240 cm⁻¹, 2.7 km/s, 0.50 ps, 0.6%. The modes nearest Γ also stand for the longer waves that the mesh misses, so their shares, and those of the lowest frequencies, depend on the mesh. The four-phonon rates are sampled at random, so the lifetime and share of a mode that is scattered mostly that way can be far off.", "It would be 102% higher without four-phonon scattering, the same with one isotope of each element, and 1% lower by relaxation times, which treat every collision as resisting the flow. The rise without four-phonon scattering is more than those collisions' share suggests, partly since it rests on modes with little other scattering, which are sampled coarsely. Tunnelling between modes gives 41% of it, or 0.18 W/(m K), which is left out of the shares of the heat above. Our own correction for the longest sound waves, which phono3py's mesh samples poorly, gives 2% of the conductivity. In grains of 100 nm, whose walls scatter every phonon, it is 0.44 W/(m K), or 100% as much. That includes 0.18 W/(m K) of tunnelling, which was calculated again with the walls' scattering added to the modes' widths. Of the heat in those grains, tunnelling aside, half is carried below 233 cm⁻¹ and nine tenths below 293, and the lowest three branches carry 16%. With tunnelling, the conductivity within such a grain is 0.54 W/(m K) along a, 0.54 along b and 0.23 along c. Tunnelling isn't calculated again for the mean values without four-phonon scattering and with one isotope of each element, but is held at 0.18 W/(m K).", "By the fitted force constants, the lowest optical mode at Γ is 45 cm⁻¹, moving the atoms mostly perpendicular to c, with 60% of its kinetic energy on Cu, 28% on Se and 12% on Eu; and the lowest mode of the waves that double the cell, at Z, is 27 cm⁻¹, moving the atoms mostly perpendicular to c, with 46% of its kinetic energy on Eu, 27% on Cu and 22% on Se. Under 40 cm⁻¹ the fit can be off by tens of cm⁻¹, and can hide a weak instability. A mode can be low because its atoms are heavy, so these shares needn't show which atom is held most loosely.", "At 600 K its phonons are strongly damped. Heat then also shifts their frequencies, which is left out, and can change the value by a third or more.", "A separate calculation of its harmonic spectrum, by frozen waves, found no imaginary mode at its own wavevectors.", "The remaining notes are on the crystal's structure and ground state.", "Going by its formulas, the lowest mixture of competing phases holds more trivalent Eu than the crystal does. r²SCAN binds that ion too weakly, and so puts the crystal too low against that mixture.", "The magnetic order is undecided, since the lowest states are too close to rank with confidence.", "The gap depends on the order: in r²SCAN and on the same k-points, another state, with opposed spins and no net moment, has a gap that is 0.15 eV wider."]}, "run_times": {"this_property": ["Drawing of randomly displaced supercells: 1 s on 4 vCPUs (AMD EPYC).", "r²SCAN single point, 94 runs (spin-polarised): from 27 s (24 atoms, 36 k-points) to 3.0 min (40 atoms, 36 k-points) on 16 vCPUs, summing to 1.8 h.", "PBEsol+U single point, 2 runs (8 atoms, spin-polarised): 10 s (64 k-points) and 10 s (294 k-points) on 4 vCPUs (AMD EPYC).", "PBEsol+U relaxation (8 atoms, 64 k-points, spin-polarised, 5 steps): 12 s on 4 vCPUs (AMD EPYC).", "PBEsol+U single point with band energies, 2 runs (8 atoms, 294 k-points, spin-polarised): 12 s (bands at 3 k-points) and 17 s (bands at 63 k-points) on 4 vCPUs (AMD EPYC).", "PBEsol+U DFPT permittivity and Born charges with their ground state (8 atoms, 192 k-points, 500-point k-mesh for the density and further k-points of its own for the field's response, spin-polarised): 89 s on 16 vCPUs (AMD EPYC).", "phono3py and FourPhonon, phonon Boltzmann transport with three-phonon scattering and randomly sampled four-phonon processes, after a fit of force constants to given forces (8 atoms, 1,183 three-phonon q-points): 3.9 min on 16 vCPUs (AMD EPYC).", "Together these used 30 vCPU-hours."]}}